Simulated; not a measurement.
{"formula": "Cu2O", "space_group": "Cmcm", "property": "lattice thermal conductivity", "of": {"temperature_K": 300}, "method": {"name": "harmonic phonons by finite displacements in r²SCAN", "program": "Our DFT code for the forces and phonopy 4.13 for the interpolation, with our own scripts for the force constants and sums", "known_error": "In our tests of r²SCAN, 11 of 136 crystals with a measured structure had an imaginary mode, and in 7 crystals whose lowest mode was at 20i to 73i cm⁻¹, VASP's lay within 9 cm⁻¹ of it."}, "notes": ["Wavevectors q are in the reciprocal axes of the conventional cell. After ≡ comes the shortest equivalent one.", "The remaining notes are on the crystal's structure and ground state.", "r²SCAN binds monovalent Cu in oxides too weakly against divalent Cu and the metal, by about 0.1 eV for each Cu atom in our test against measurement. So it makes Cu₂O unstable against CuO and Cu, though the real one is stable.", "r²SCAN puts Cu's and Ag's filled d levels too high, so such a compound's gap is typically 0.8 to 1.5 eV too narrow, and can close."], "caution": "The crystal's structure or ground state is in some doubt; see the notes after the results.", "structure": {"cell": {"a": 3.692, "b": 7.215, "c": 5.888}, "sites": [["Cu", "4a", 0, 0, 0], ["Cu", "4c", 0, 0.311, 0.25], ["O", "4c", 0, 0.8437, 0.25]], "relaxed_in": "r²SCAN", "starting_structure": "a calculated one from the Open Quantum Materials Database"}, "values": {"conductivity_W_per_m_K": null}, "ground_state": {"method": "r²SCAN", "program": "our DFT code", "energy_above_hull_meV_per_atom": 120, "magnetic_order": "none"}, "notes_on_the_results": {"notes": ["No conductivity was calculated, since the Boltzmann equation needs every phonon to be real.", "There are imaginary modes at 1 of the 6 wavevectors that were calculated. The lowest calculated mode is 23i cm⁻¹ at the zone-boundary point q = (1, 0, 0) ≡ (0, 1, 0). It has 87% of its kinetic energy on Cu and 13% on O, and moves the atoms mostly along a. So the crystal would probably distort at 0 K, unless zero-point motion prevents it. Heat can make such a structure stable, which harmonic phonons can't show.", "The remaining notes are on the crystal's structure and ground state.", "Another structure of this formula, a measured one (COD 9007497) in space group Pn-3m, lies 93 meV per atom below the crystal."]}, "run_times": {"this_property": ["Our DFT code, r²SCAN single point, 9 runs (6 atoms, 672 k-points): 26 to 49 s each on 4 vCPUs (AMD EPYC), summing to 5.5 min.", "Our DFT code, r²SCAN single point, 22 runs (12 atoms, 336 k-points): 16 to 26 s each on 16 vCPUs (AMD EPYC), summing to 7.5 min.", "Our DFT code, r²SCAN DFPT permittivity and Born charges with their ground state (6 atoms, 400 k-points, further k-points of its own for the field's response): 24 s on 16 vCPUs (AMD EPYC).", "phonopy, phonon spectrum and thermal properties from given force constants (6 atoms): 3 s on 4 vCPUs (AMD EPYC).", "phonopy, phonon density of states from given force constants (6 atoms): 2 s on 4 vCPUs (AMD EPYC).", "Together these used 2.5 vCPU-hours."]}}